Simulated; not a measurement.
{"formula": "Y2CuSi", "space_group": "Amm2", "property": "Bader charges", "method": {"name": "r²SCAN, with Bader's analysis of the density", "program": "our DFT code", "known_error": "In our tests on over 100 crystals, our DFT code's and VASP's mean charges of an element differed by 0.01 e in the median, and by about 0.3 e at most, in perchlorates, where our DFT code's match a calculation with all the electrons."}, "notes": ["A Bader charge is not an oxidation state: in a salt it's usually smaller, and in an alloy it also counts how the atoms share the space.", "Our own script averages the atoms' charges, and gives any maximum of the density on a bond between two like atoms of a non-metal or metalloid to those atoms.", "Electrons between the atoms, as in an electride, count as an atom's unless the density has a maximum there."], "caution": "The crystal's structure or ground state is in some doubt; see the notes after the results.", "values": {"mean_charges_e": {"Y": 1.6, "Cu": -1.43, "Si": -1.77}, "mean_basin_volumes_Å3": {"Y": 17.3, "Cu": 25.3, "Si": 28.9}}, "structure": {"cell": {"a": 4.074, "b": 4.068, "c": 10.715}, "sites": [["Y", "2a", 0, 0, 0], ["Y", "2b", 0.5, 0, 0.2796], ["Cu", "2a", 0, 0, 0.7041], ["Si", "2b", 0.5, 0, 0.5691]], "relaxed_in": "r²SCAN", "starting_structure": "a calculated one from the Alexandria database"}, "ground_state": {"method": "r²SCAN", "program": "our DFT code", "energy_above_hull_meV_per_atom": 15, "magnetic_order": "ferromagnetic", "kind_of_order_is_decided_in_this_method": false}, "notes_on_the_results": {"notes": ["The remaining notes are on the crystal's structure and ground state.", "The magnetic order is undecided, since the lowest states are too close to rank with confidence. DFT often gives a metal weak moments that the real one lacks, so this one's may not be real."]}, "run_times": {"this_property": ["Our DFT code, r²SCAN single point with Bader charges, 2 runs (4 atoms, 2,304 k-points, spin-polarised): 57 s to 3.5 min each on 16 vCPUs (AMD EPYC)."]}}